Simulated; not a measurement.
{"formula": "Sr2Ir3PdGa4", "space_group": "P-4m2", "property": "Mössbauer parameters", "of": {"nucleus": "193Ir"}, "method": {"name": "r²SCAN", "program": "dft", "known_error": "These runs use's own PAW data, which differ from the ground state's."}, "notes": ["Spin–orbit coupling is left out, which can move the gradients at and beside Ir. In our tests it moved some heavy elements' by next to nothing, and Bi's in Bi₂Se₃ by over half."], "structure": {"cell": {"a": 4.317, "c": 10.263}, "sites": [["Sr", "2g", 0, 0.5, 0.2476], ["Ir", "1a", 0, 0, 0], ["Ir", "2g", 0, 0.5, 0.6278], ["Pd", "1b", 0.5, 0.5, 0], ["Ga", "1c", 0.5, 0.5, 0.5], ["Ga", "1d", 0, 0, 0.5], ["Ga", "2g", 0, 0.5, 0.8733]], "relaxed_in": "r²SCAN", "starting_structure": "a calculated one from the Alexandria database"}, "values": {"sites": {"Ir1": {"isomer_shift_mm_per_s": 0.02, "quadrupole_splitting_mm_per_s": 2.36, "Vzz_1e21_V_per_m2": 15.3, "asymmetry": 0, "Vzz_axis": "along c"}, "Ir2": {"isomer_shift_mm_per_s": 1.07, "quadrupole_splitting_mm_per_s": -1.94, "Vzz_1e21_V_per_m2": -12.6, "asymmetry": 0.08, "Vzz_axis": "along c (towards a neighbouring Ga)"}}, "mean_isomer_shift_mm_per_s": 0.72}, "ground_state": {"method": "r²SCAN", "program": "dft", "energy_above_hull_meV_per_atom": 23, "magnetic_order": "none"}, "notes_on_the_results": {"notes": ["The parameters are for atoms at rest. Velocities are for the γ ray of 73 keV. The splitting has the sign of eQVzz, for the ground level's tabulated quadrupole moment Q of +751 mb (Stone, IAEA, INDC(NDS)-0833, 2021). A site's number counts its element's sites in the structure's order.", "By Löwdin's projections in the DFT code, Ir1's d orbitals hold 8.16 electrons, and dxy + dx²−y² − (dxz + dyz)/2 − dz² is −0.15, with z along the axis of Vzz; Ir2's d orbitals hold 8.22 electrons, and dxy + dx²−y² − (dxz + dyz)/2 − dz² is +0.04, with z along the axis of Vzz. These counts move charge from anions to cations, so they compare only between sites with like neighbours, and to about 0.03 electron. A positive imbalance makes Vzz more positive, but uneven p orbitals, which aren't counted, often outweigh it.", "The isomer shift is against Ir metal, from the density at the nucleus by a straight line that is fitted to the measured shifts of 7 sites. So few sites make the known error itself unsure, and five of them are complex ions, which we calculated in salts of our own choice."]}, "run_times": {"this_property": ["r²SCAN single point with electric field gradients (10 atoms, 2,048 k-points): 3.6 min on 4 vCPUs (Intel Xeon).", "r²SCAN single point with electric field gradients on a coarser k-mesh as a check (10 atoms, 968 k-points): 1.7 min on 4 vCPUs (Intel Xeon).", "r²SCAN single point (10 atoms, 486 k-points): 45 s on 4 vCPUs (AMD EPYC).", "Together these used 24 vCPU-minutes."]}}